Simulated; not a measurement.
{"formula": "Ba3Pd3In", "space_group": "Cmcm", "property": "orbital make-up of the electronic states", "method": {"name": "r²SCAN, with Löwdin's projections of the states", "program": "our DFT code", "known_error": "In our tests on 61 crystals, our DFT code and VASP agreed within 0.05 eV on a centre and 1 point on a share nine times in ten, but another choice of orbitals often changes a share by 10 to 60% of itself, and typically moves a centre by 0.1 eV, or by 0.3 for an early metal's d and 0.7 for a metal's p."}, "notes": ["Our DFT code projects the states on free atoms' orbitals, made orthogonal by Löwdin's method, and our own script averages over energy, so counts and shares are approximate.", "A shell's centre is the mean energy of the middle 80% of its filled states, over all its element's atoms, and its marks are the means around their 10% and 90% points. Its count includes its share of the bonds, so a formally empty shell has one too.", "Energies are from the Fermi level, and states are counted down to −12 eV, or −17 for Ba 5p, In 5s and In 5p. A shell may have gaps between its marks, so its centre is a mean and needn't be a level. Weight in a distant band can pull a mark far out, and the centre too.", "Densities of states are of both spins, and are converged to about 5%, except beside narrow peaks and in dips. Those at the Fermi level are averaged over about 0.1 eV, so beside a steep edge they take in its tail.", "The rest of the states lies in shells that aren't named, such as most elements' outer s, or in no orbital, as between the atoms. Most metals' empty p shells aren't projected on, so their neighbours' counts and shares take in part of that weight.", "The empty d shell of Ba is projected on for the shares, and not for the counts.", "The d shell of Ba is wide enough to take in part of the neighbours' states, so its weight at the Fermi level can be too high.", "These states are calculated without spin–orbit coupling, which would split Ba 5p and In 5p."], "values": {"filled_shells": {"Ba 5p": {"electrons_per_atom": 6.0, "centre_eV": -13.99, "lower_mark_eV": -14.4, "upper_mark_eV": -13.7}, "Pd 4d": {"electrons_per_atom": 9.6, "centre_eV": -2.68, "lower_mark_eV": -3.4, "upper_mark_eV": -1.9}, "In 5s": {"electrons_per_atom": 1.5, "centre_eV": -5.46, "lower_mark_eV": -6.5, "upper_mark_eV": -1.2}, "In 5p": {"electrons_per_atom": 2.5, "centre_eV": -1.96, "lower_mark_eV": -5.2, "upper_mark_eV": -0.2}}, "states_at_the_fermi_level_per_eV_per_atom": 0.72, "mean_states_per_eV_per_atom_in_ranges_from_the_fermi_level": {"−1.5 to 0 eV": 0.43, "−0.3 to 0 eV": 0.7, "0 to 0.3 eV": 0.63, "0 to 1.5 eV": 0.74}, "shares_at_the_fermi_level_percent": {"Ba 5d": 44, "In 5p": 21, "Pd 4d": 17, "In 5s": 1, "the rest": 16}, "states_at_the_fermi_level_per_eV_per_atom_of_its_element": {"Ba 5d": 0.74, "Pd 4d": 0.29, "In 5s": 0.066, "In 5p": 1.08}}, "structure": {"cell": {"a": 4.603, "b": 11.81, "c": 15.117}, "sites": [["Ba", "4c", 0, 0.0056, 0.25], ["Ba", "8f", 0, 0.2833, 0.106], ["Pd", "4c", 0, 0.6923, 0.25], ["Pd", "8f", 0, 0.4307, 0.585], ["In", "4a", 0, 0, 0]], "relaxed_in": "r²SCAN", "starting_structure": "a calculated one from the Alexandria database"}, "ground_state": {"method": "r²SCAN", "program": "our DFT code", "energy_above_hull_meV_per_atom": 36, "magnetic_order": "none"}, "notes_on_the_results": {"notes": ["Within 1.5 eV of the Fermi level the density of states, per eV and atom and averaged over about 0.1 eV, is highest (0.96) at +1.40 eV. Within 1.5 eV of the Fermi level it is lowest (0.22) at −1.25 eV."]}, "run_times": {"this_property": ["Our DFT code, r²SCAN single point with density of states, 2 runs (14 atoms, 192 k-points, 1,125-point k-mesh for the density of states): 58 to 75 s each on 16 vCPUs (AMD EPYC).", "Of these, the runs added for the analysis of the shells (methods run: r²SCAN) used 20 vCPU-minutes.", "Of these, the runs added for the analysis of the Fermi level (methods run: r²SCAN) used 15 vCPU-minutes.", "A calculation may also rest on runs that weren't added for it."]}}